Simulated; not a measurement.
{"formula": "AgInTeSe", "space_group": "I2_12_12_1", "property": "surface energy and band edges", "of": {"face": "(1 1 0)", "terminations": ["AgInSe2, with AgInTe2 at 2.23 Å beneath it as cut", "AgInTe2, with AgInSe2 at 2.23 Å beneath it as cut"]}, "method": {"name": "r²SCAN+rVV10 on a slab, with HSE06 for the band edges that are marked so", "program": "dft", "known_error": "In our tests on ten faces, ionisation energies were on average 0.4 eV off in HSE06 and 0.8 in r²SCAN, and up to 1.1 and 1.7 too low (MgO), and seven faces' affinities 0.3 and 0.4 eV off on average, and up to 0.9 and 1.2; the surface energy is untested."}, "notes": ["The cut breaks 1.8 Ag–Se (2.66 Å), 1.8 Ag–Te (2.77 Å), 1.8 In–Se (2.62 Å) and 1.8 In–Te (2.78 Å) bonds per nm², for the two new faces together.", "The slab's two sides differ, so its energy and stress are their means, and any pair of numbers is in the order of the terminations.", "The slab is bare and stoichiometric. A learned potential (PET-OMat) chose its cut and starting positions, from which r²SCAN+rVV10 relaxed it, with its middle held. A reconstruction may have been missed.", "The remaining notes are on the crystal's structure and ground state.", "r²SCAN+rVV10 puts Cu's and Ag's filled d levels too high, so such a compound's gap is typically 0.6 to 1.1 eV too narrow, and can close.", "With spin–orbit coupling a gap in r²SCAN+rVV10 is usually too narrow, so it needn't be nearer the real one than the gap without."], "structure": {"cell": {"a": 6.239, "b": 6.37, "c": 12.242}, "sites": [["Ag", "4c", 0, 0.25, 0.1101], ["In", "4c", 0, 0.25, 0.6203], ["Te", "4a", 0.7618, 0, 0.25], ["Se", "4b", 0.25, 0.9871, 0]], "relaxed_in": "r²SCAN+rVV10", "starting_structure": "a calculated one from the Materials Project", "slab": {"atoms": 40, "thickness_A": 22.3, "surface_cell": {"a": 7.57, "b": 7.57, "gamma": 107.9}}}, "values": {"mean_surface_energy_J_per_m2": 0.41, "ionisation_energy_eV": [5.46, 5.38], "electron_affinity_eV": [5.0, 4.93], "ionisation_energy_hse06_eV": [5.76, 5.69], "electron_affinity_hse06_eV": [4.8, 4.74], "mean_tensile_surface_stress_averaged_over_directions_N_per_m": 0.6, "outer_atoms_move_out_from_slab_middle_A": [{"Se": {"least": -0.07, "greatest": 0.35}, "Ag": -0.65, "In": -0.59}, {"Te": {"least": 0.03, "greatest": 0.62}, "In": -0.69, "Ag": -0.76}]}, "ground_state": {"method": "r²SCAN+rVV10", "program": "dft", "energy_above_hull_meV_per_atom": 11, "magnetic_order": "none"}, "notes_on_the_results": {"notes": ["The values leave out spin–orbit coupling, which takes the crystal's gap from 0.46 to 0.33 eV, and can move both band edges."]}, "run_times": {"this_property": ["The learned potential PET-OMat, first guess at the structure, which DFT may not use (8 atoms): 10 s on 4 vCPUs (AMD EPYC).", "The learned potential PET-OMat, screening and relaxations of candidate slabs, 3 runs (at most 128 atoms): from 34 s (1 face) to 3.9 min (14 faces) on 16 vCPUs (AMD EPYC), summing to 5.7 min.", "r²SCAN+rVV10 single point, 9 runs (cell with vacuum): from 21 s (24 atoms, 9 k-points) to 1.7 min (32 atoms, 20 k-points) on 16 vCPUs, summing to 8.0 min.", "r²SCAN+rVV10 single point, 4 runs: from 22 s (8 atoms, 128 k-points) to 2.2 min (24 atoms, 20 k-points, cell with vacuum) on 4 vCPUs, summing to 3.5 min.", "r²SCAN+rVV10 relaxation in a fixed cell (24 atoms, 12 k-points, cell with vacuum, 7 steps): 1.8 min on 4 vCPUs (AMD EPYC 9R45).", "r²SCAN+rVV10 relaxation in a fixed cell, 4 runs (cell with vacuum): from 45 s (24 atoms, 12 k-points, 5 steps) to 82 s (40 atoms, 9 k-points, 7 steps) on 16 vCPUs (AMD EPYC), summing to 4.2 min.", "r²SCAN+rVV10 single point with band energies, 2 runs (bands at 20 k-points, cell with vacuum): 1.7 min (32 atoms, 20 k-points) and 1.7 min (40 atoms, 16 k-points) on 16 vCPUs (AMD EPYC).", "r²SCAN+rVV10 single point with band energies (8 atoms, 75 k-points, bands at 1 k-point): 13 s on 4 vCPUs (AMD EPYC).", "HSE06 single point with band energies (8 atoms, 75 k-points, bands at 1 k-point): 32 s on 16 vCPUs (AMD EPYC).", "HSE06 single point, 3 runs: from 1.7 min (8 atoms, 75 k-points) to 21 min (24 atoms, 9 k-points, cell with vacuum) on 16 vCPUs, summing to 35 min.", "Together these used 15 vCPU-hours.", "These runs were for 3 cuts of its faces together."]}}